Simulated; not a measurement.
{"formula": "Sr2B5O9Cl", "space_group": "Pnn2", "property": "elastic stiffness", "method": {"name": "r²SCAN, from the stresses under strains of about 1% with the atoms relaxed, at 0 K", "program": "dft", "known_error": "In our tests of r²SCAN on semiconductors and insulators without moments, the bulk modulus was typically 6% from the measured one (167 crystals), and the shear modulus 4%, mostly too high (57)."}, "notes": ["The constants are the independent ones, in Voigt's notation, with x along a and y in the plane of a and b.", "The first three moduli are a polycrystal's, as Hill's means of Reuss's and Voigt's bounds, and they give the sound speeds and the Debye temperature. The hydrostatic bulk modulus is a single crystal's, in the limit of zero pressure. The minimum conductivity is Cahill's estimate of what vibrations alone would carry in the same solid fully disordered, at high temperature, and isn't the crystal's.", "An elastically stable crystal can still have unstable vibrations.", "The remaining notes are on the crystal's structure and ground state.", "The gap in r²SCAN is typically 20 to 30% too narrow, by our tests."], "structure": {"cell": {"a": 11.324, "b": 11.422, "c": 6.5}, "sites": [["Sr", "4c", 0.0468, 0.2476, 0], ["Sr", "4c", 0.2411, 0.4727, 0.3375], ["B", "4c", 0.0045, 0.7495, 0.4664], ["B", "4c", 0.1765, 0.7267, 0.6942], ["B", "4c", 0.2044, 0.8122, 0.3417], ["B", "4c", 0.2174, 0.2058, 0.5244], ["B", "4c", 0.2354, 0.0357, 0.3011], ["O", "4c", 0.0483, 0.7172, 0.6524], ["O", "4c", 0.0765, 0.7894, 0.313], ["O", "4c", 0.1128, 0.2633, 0.4213], ["O", "4c", 0.1826, 0.7548, 0.912], ["O", "4c", 0.2096, 0.076, 0.4925], ["O", "4c", 0.2236, 0.2202, 0.7451], ["O", "4c", 0.2316, 0.8165, 0.5631], ["O", "4c", 0.2346, 0.6135, 0.6467], ["O", "4c", 0.2349, 0.9224, 0.2398], ["Cl", "2a", 0, 0, 0.895], ["Cl", "2b", 0, 0.5, 0.1438]], "relaxed_in": "r²SCAN", "starting_structure": "a measured one from the Crystallography Open Database"}, "values": {"bulk_modulus_GPa": 74.4, "shear_modulus_GPa": 50.7, "young_modulus_GPa": 124, "poisson_ratio": 0.22, "elastically_stable": true, "elastic_constants_GPa": {"C11": 140, "C12": 16.6, "C13": 35.4, "C22": 137, "C23": 52.0, "C33": 209, "C44": 67.5, "C55": 58.2, "C66": 23.0}, "density_g_per_cm3": 3.23, "hydrostatic_bulk_modulus_GPa": 71.7, "bulk_modulus_bounds_GPa": [71.7, 77.0], "shear_modulus_bounds_GPa": [46.2, 55.2], "universal_anisotropy_index": 1.0, "bulk_over_shear_modulus": 1.47, "young_moduli_along_x_y_z_GPa": [133, 124, 183], "linear_compressibilities_along_x_y_z_per_TPa": [5.88, 5.67, 2.38], "longitudinal_sound_speed_km_per_s": 6.63, "transverse_sound_speed_km_per_s": 3.96, "mean_sound_speed_km_per_s": 4.38, "debye_temperature_K": 564, "minimum_lattice_thermal_conductivity_W_per_m_K": 1.5}, "ground_state": {"method": "r²SCAN", "program": "dft", "energy_above_hull_meV_per_atom": 0, "magnetic_order": "none"}, "run_times": {"this_property": ["r²SCAN relaxation in a fixed cell for the elastic constants, 7 runs (68 atoms, 24 k-points): from 43 s (3 steps) to 2.6 min (6 steps) on 16 vCPUs, summing to 11 min."]}}